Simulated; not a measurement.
{"formula": "Hf4MoIn3", "space_group": "P4/mmm", "property": "Bader charges", "method": {"name": "r²SCAN, with Bader's analysis of the density", "program": "our DFT code", "known_error": "In our tests on over 100 crystals, our DFT code's and VASP's mean charges of an element differed by 0.01 e in the median, and by about 0.3 e at most, in perchlorates, where our DFT code's match a calculation with all the electrons."}, "notes": ["Sites are numbered by element in the order of the structure's list, and are given only where an element's atoms differ by 0.05 e or more.", "A Bader charge is not an oxidation state: in a salt it's usually smaller, and in an alloy it also counts how the atoms share the space.", "Our own script averages the atoms' charges, and gives any maximum of the density on a bond between two like atoms of a non-metal or metalloid to those atoms.", "Electrons between the atoms, as in an electride, count as an atom's unless the density has a maximum there.", "The values leave out spin–orbit coupling."], "structure": {"cell": {"a": 3.341, "c": 14.958}, "sites": [["Hf", "2g", 0, 0, 0.1013], ["Hf", "2g", 0, 0, 0.3643], ["Mo", "1c", 0.5, 0.5, 0], ["In", "1d", 0.5, 0.5, 0.5], ["In", "2h", 0.5, 0.5, 0.2341]], "relaxed_in": "r²SCAN", "starting_structure": "a calculated one from the Alexandria database"}, "values": {"mean_charges_e": {"Hf": 0.95, "Mo": -1.21, "In": -0.87}, "charges_of_unlike_sites_e": {"Hf1": 1.04, "Hf2": 0.87}, "mean_basin_volumes_Å3": {"Hf": 17.6, "Mo": 21.3, "In": 25.2}}, "ground_state": {"method": "r²SCAN", "program": "our DFT code", "energy_above_hull_meV_per_atom": 58, "magnetic_order": "none"}, "run_times": {"this_property": ["Our DFT code, r²SCAN single point with Bader charges (8 atoms, 512 k-points): 68 s on 4 vCPUs (Intel Xeon)."]}}